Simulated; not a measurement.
{"formula": "C15H16N2O3", "space_group": "P-1", "property": "relaxed structure and formation energy", "method": {"name": "r²SCAN+rVV10", "program": "dft", "known_error": "On molecular and organic crystals with hydrogen in our tests, none with a Hubbard U, it put 14 formation energies 0.1 eV per atom below their measured enthalpies, and made volumes 5% too small, on average. Its competing phases and elements may have used any of our builds. Put on one zero, their energies agreed within 0.13 meV per atom in nine of ten, but about one magnetic run in fifty ended in another state."}, "notes": ["The hull is built from a list of measured and predicted phases of these elements, in the same method. Most of those were relaxed by a learned potential and then loosely by DFT, which in a few left the potential's cell as it was.", "The formation energy leaves out zero-point energy, which matters with so much hydrogen.", "The cohesive energy is relative to free atoms, and not to free molecules.", "An organic compound can lie far above the hull and still keep, since its bonds change only over high barriers.", "The groups are judged by their atoms' distances, and leave out bonds to metals.", "A label such as C1 counts that element's sites, in the structure's order.", "The formation energy is relative to graphite, H₂ molecules, O₂ molecules and N₂ molecules.", "Our list of phases has no other structure of this formula, so none was compared.", "In a crystal of molecules, the gap in r²SCAN+rVV10 was typically 35 to 45% narrower than by G₀W₀ in our tests."], "values": {"formation_energy_eV_per_atom": -0.194, "energy_above_hull_meV_per_atom": 193, "cohesive_energy_eV_per_atom": 4.95, "band_gap_eV": 3.37, "gap_is_direct": false, "least_direct_gap_eV": 3.39, "density_g_per_cm3": 1.41, "volume_Å3_per_atom": 8.89, "magnetic_order": "none", "covalent_groups_of_non_metals_per_formula_unit": {"C15H16N2O3": 1}, "dimensions_of_bonding": 0, "is_polar": false, "nearest_neighbours_Å": {"C–H": 1.08, "C–O": 1.22, "C–N": 1.34, "C–C": 1.36}, "neighbours": {"C1, C2, C3, C11, C12 and C13": "1 H at 1.08 to 1.09 Å and 2 C at 1.36 to 1.43 Å (C–C–C 118 to 121°)", "C4": "3 H at 1.09 Å and 1 C at 1.49 Å", "C5 and C15": "3 H at 1.09 to 1.10 Å and 1 N at 1.45 Å", "C6 and C7": "2 C at 1.37 to 1.49 Å and 1 N at 1.38 to 1.44 Å", "C8 and C10": "2 C at 1.37 to 1.44 Å and 1 O at 1.25 to 1.38 Å", "C9": "1 H at 1.08 Å, 1 C at 1.36 Å and 1 N at 1.36 Å (C–C–N 122°)", "C14": "2 O at 1.22 and 1.37 Å and 1 N at 1.34 Å", "H1, H2, H3, H4, H5, H6, H7, H8, H9, H10, H11, H12, H13, H14, H15 and H16": "1 C at 1.08 to 1.10 Å", "O1": "2 C at 1.37 and 1.38 Å (115° apart)", "O2 and O3": "1 C at 1.22 to 1.25 Å", "N1 and N2": "3 C at 1.34 to 1.45 Å"}, "lowest_mixture_of_other_formulas": [{"formula": "NH3·H2O", "space_group": "Pbca", "share_of_atoms": 0.389, "formation_energy_eV_per_atom": -0.675}, {"formula": "C", "share_of_atoms": 0.389}, {"formula": "CH4", "space_group": "I-43m", "share_of_atoms": 0.139, "formation_energy_eV_per_atom": -0.258, "structure_is_from": "the Materials Project"}, {"formula": "H2O", "space_group": "R-3", "share_of_atoms": 0.083, "formation_energy_eV_per_atom": -1.067, "structure_is_from": "the Materials Project"}], "energy_above_that_mixture_meV_per_atom": 193}, "structure": {"cell": {"a": 7.828, "b": 8.194, "c": 11.063, "alpha": 98.81, "beta": 111.81, "gamma": 96.19}, "sites": [["C", "2i", 0.0069, 0.0558, 0.3199], ["C", "2i", 0.0132, 0.8235, 0.758], ["C", "2i", 0.1489, 0.0324, 0.6715], ["C", "2i", 0.1626, 0.8608, 0.075], ["C", "2i", 0.1675, 0.6279, 0.4495], ["C", "2i", 0.1914, 0.7916, 0.8247], ["C", "2i", 0.2051, 0.6964, 0.027], ["C", "2i", 0.2324, 0.5728, 0.099], ["C", "2i", 0.2599, 0.5184, 0.8589], ["C", "2i", 0.2712, 0.4119, 0.0548], ["C", "2i", 0.2847, 0.3934, 0.9279], ["C", "2i", 0.3258, 0.9984, 0.7393], ["C", "2i", 0.3483, 0.8765, 0.8158], ["C", "2i", 0.3787, 0.6431, 0.3302], ["C", "2i", 0.4889, 0.2911, 0.4304], ["H", "2i", 0.0134, 0.8626, 0.0254], ["H", "2i", 0.0573, 0.6294, 0.3546], ["H", "2i", 0.1057, 0.2432, 0.2303], ["H", "2i", 0.1451, 0.0303, 0.374], ["H", "2i", 0.1344, 0.1286, 0.613], ["H", "2i", 0.147, 0.5045, 0.474], ["H", "2i", 0.1596, 0.723, 0.527], ["H", "2i", 0.1966, 0.8798, 0.1813], ["H", "2i", 0.2394, 0.9656, 0.0551], ["H", "2i", 0.2765, 0.509, 0.7654], ["H", "2i", 0.3203, 0.2793, 0.8879], ["H", "2i", 0.3663, 0.3224, 0.4461], ["H", "2i", 0.4459, 0.0698, 0.7332], ["H", "2i", 0.4846, 0.8444, 0.8662], ["H", "2i", 0.4633, 0.1567, 0.3879], ["H", "2i", 0.487, 0.6408, 0.6406], ["O", "2i", 0.2133, 0.6005, 0.2196], ["O", "2i", 0.2921, 0.3007, 0.1226], ["O", "2i", 0.4688, 0.3371, 0.677], ["N", "2i", 0.2166, 0.6659, 0.9048], ["N", "2i", 0.3497, 0.664, 0.4435]], "relaxed_in": "r²SCAN+rVV10", "before_relaxation": {"source": "a measured one from the Crystallography Open Database", "space_group": "P-1", "cell": {"a": 7.925, "b": 8.341, "c": 11.169, "alpha": 97.75, "beta": 110.72, "gamma": 95.6}, "sites": [["C", "2i", 0.0014, 0.0612, 0.3188], ["C", "2i", 0.0172, 0.8177, 0.7582], ["C", "2i", 0.1523, 0.0286, 0.6755], ["C", "2i", 0.1614, 0.8543, 0.0754], ["C", "2i", 0.1744, 0.6315, 0.4521], ["C", "2i", 0.192, 0.7883, 0.8272], ["C", "2i", 0.2053, 0.6914, 0.0299], ["C", "2i", 0.234, 0.5701, 0.102], ["C", "2i", 0.257, 0.5156, 0.8625], ["C", "2i", 0.2721, 0.4106, 0.0595], ["C", "2i", 0.2828, 0.3927, 0.9318], ["C", "2i", 0.3254, 0.9967, 0.7449], ["C", "2i", 0.3468, 0.8754, 0.8214], ["C", "2i", 0.38, 0.6418, 0.3285], ["C", "2i", 0.4885, 0.2826, 0.4373], ["H", "2i", 0.0324, 0.8592, 0.0277], ["H", "2i", 0.078, 0.6267, 0.3668], ["H", "2i", 0.087, 0.2431, 0.2367], ["H", "2i", 0.1196, 0.04, 0.3675], ["H", "2i", 0.1387, 0.1118, 0.624], ["H", "2i", 0.1619, 0.5268, 0.4812], ["H", "2i", 0.1636, 0.7198, 0.5151], ["H", "2i", 0.1855, 0.8678, 0.1688], ["H", "2i", 0.2378, 0.9422, 0.0594], ["H", "2i", 0.268, 0.4997, 0.7799], ["H", "2i", 0.3085, 0.2925, 0.8958], ["H", "2i", 0.3784, 0.3085, 0.4516], ["H", "2i", 0.4299, 0.0579, 0.7403], ["H", "2i", 0.465, 0.8527, 0.8686], ["H", "2i", 0.4764, 0.1641, 0.4098], ["H", "2i", 0.4958, 0.6611, 0.6305], ["O", "2i", 0.2165, 0.597, 0.2236], ["O", "2i", 0.2941, 0.301, 0.1275], ["O", "2i", 0.4728, 0.3381, 0.6831], ["N", "2i", 0.2157, 0.6623, 0.9074], ["N", "2i", 0.3524, 0.663, 0.4417]]}}, "measured": ["Measured at 100 K: a = 7.925 Å, b = 8.341 Å, c = 11.169 Å, α = 97.75°, β = 110.72° and γ = 95.60° (Telpoukhovskaia et al., Molecular bioSystems, 2013; COD 1514862). The relaxed volume is 5.2% smaller. In the measured cell, the relaxed fractional coordinates put every atom but H within 0.12 Å of its measured place, and every H within 0.24 Å. A measured place of H is often rough, above all where it was found with X-rays, which hardly see H and put it too near the atom that it is bonded to."], "notes_on_the_results": {"notes": ["DFT reaches this structure both by itself and after a learned potential has taken the relaxation's first steps. No distortion of lower symmetry was looked for, except any that an order of spins or orbitals brings, so the crystal may be unstable against one.", "Its volume ends 5% smaller than in the measured structure from which it began. The calculation leaves out thermal and zero-point expansion.", "The strongest bonds, judged by their lengths, form separate C₁₅H₁₆O₃N₂ groups, and the shortest contact between those is H–O at 2.19 Å. Between atoms other than H it is C–O at 3.15 Å.", "No moments survive from a start with parallel spins.", "The band gap is indirect, from the zone-boundary point k = (0, 0.5, −0.5) to the zone-boundary point k = (0, 0, 0.5). The least direct gap lies at the zone-boundary point k = (0, 0, 0.5). Here k is in the reciprocal axes of the conventional cell."]}, "run_times": {"relaxation_and_ground_state": ["The learned potential PET-MAD, first guess at the structure, which DFT may not use (72 atoms): 75 s on 4 vCPUs (AMD EPYC).", "r²SCAN+rVV10 single point, 2 runs (72 atoms, 18 k-points, spin-polarised): 13 to 34 s each on 16 vCPUs.", "r²SCAN+rVV10 relaxation, 3 runs (72 atoms): from 25 s (12 k-points, 13 steps) to 59 s (18 k-points, 15 steps) on 16 vCPUs, summing to 1.9 min.", "r²SCAN+rVV10 single point with band energies, 2 runs (72 atoms, 18 k-points): 14 s (bands at 39 k-points) and 28 s (bands at 95 k-points) on 16 vCPUs (AMD EPYC).", "Together these used 60 vCPU-minutes."]}}